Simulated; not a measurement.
{"step": "SiCl3I* → SiCl2I* + Cl*", "face": "CoSi(100)", "about": "Part of a network of reactions for the thermal atomic layer deposition of CoSi on itself. The slab was cut from the crystal at rev-vdW-DF2's lattice (a = 4.419 Å), and is 7.5 Å thick, with its lowest 50% of atoms held and Co and Si outermost. In rev-vdW-DF2 it had the lowest surface energy, by only 1 to 3%, of 29 endings of 6 low-index faces that aren't polar, each in its smallest cell, at chemical potentials midway between those of the film's equilibria with its two neighbouring solids. In rev-vdW-DF2's tests of this slab with Cl, CO and an adatom, a finer k-mesh than the energies' moved an energy of adsorption by up to 0.008 eV (0.5%), a wider cell (where the site was the same) by 0.005 eV (0.3%), and more held layers by 0.01 eV (0.7%), where the percentages are of those energies' mean size. The clean slab has no moment in rev-vdW-DF2, but r²SCAN+rVV10 has a magnetic state that is 20 meV an atom lower, which isn't used.", "method": "Plane-wave PAW DFT in our DFT code. rev-vdW-DF2 made the structures and vibrations, from starts that learned potentials proposed, and r²SCAN+rVV10, optB88-vdW and RPBE are single points on those structures. optB88-vdW is close kin to rev-vdW-DF2, so their agreement shows little, and RPBE has no dispersion, so it binds large fragments too weakly. A star marks what is adsorbed. Each fragment is alone in its cell on a clean face, where a film that grows is crowded and rough. Energies are electronic, with no zero-point energy unless they say so. The slab is Co48Si48, with its lowest 48 atoms held, in a cell of 1.17 nm² by 25 Å, with a dipole correction. Its k-mesh is 2×2 shifted for structures and 3×3 for energies, which are extrapolated from a Gaussian smearing of 0.2 eV. Each energy had a search for lower electronic states. rev-vdW-DF2's also tested for a magnet, and the other methods have spin only where it found one. Wavenumbers are with the slab held still, so by the reduced mass the stretch of a bond to one of its atoms is too low, by up to about half where that atom is much the lighter. Reactants and products are each at their lowest found, and apart, from runs that aren't among those timed here. For a metal complex that any cycle doses, a whole silane, H2, O2, O3 and N2O, that is only among the forms in which it lands from the gas. Free molecules and solids were relaxed in rev-vdW-DF2 too, in cells and meshes of their own, and each method has one cutoff for them and the slab. Atoms count as bonded within 1.22 times the sum of their covalent radii plus 0.1 Å, and hollows of different stacking aren't told apart.", "search": "The learned potential PET-MAD began 18 scans and 40 guesses with the bonds half made, and refined the lowest. Another learned potential climbed from 32 copies of the lowest tops. DFT tried 3 of the lowest paths, and a lower one may exist. Moves between sites and conformers are taken to be faster than the step. One calculator jumped between all these structures, which is the likely cause of any warning on its trajectory's energy.", "known_errors": ["Against 15 barriers of small molecules on Ru, Rh, Ir and NiAl, derived from measurements (three are those of functionals that match molecular beams, one of them RPBE), the mean absolute error was 0.41 eV (46% of the mean size) in rev-vdW-DF2, 0.50 (55%) in r²SCAN+rVV10, 0.35 (39%) in optB88-vdW and 0.16 (18%) in RPBE. On average rev-vdW-DF2 put the 7 from the gas 0.56 eV (77%) too low, the 5 splittings on the surface 0.29 eV (31%) too low and the 3 recombinations 0.28 eV (22%) too high. In rev-vdW-DF2, 29 differences between them of over 0.2 eV (0.87 on average) were 58% off, and 86% had the right sign. So rev-vdW-DF2 missed our pass mark (0.2 eV and 25%, with differences under 50% off and 85% right in sign). RPBE met it. Trends between faces are barely tested. No measured case had a halogen, a precursor or a large ligand, or was on Mo or a silicide.", "A random 162 steps were searched again on PET-MAD alone, about three times as hard and from another seed. In rev-vdW-DF2 its top was over 0.1 eV lower (about 14% of a typical barrier) in 24, and that much higher in 11. Only 10 of the lower ones were converged saddles that lead to the products, and those were at most 0.5 eV lower.", "As a test of the program alone, VASP made r²SCAN+rVV10 single points on the same structures for 1099 steps of smaller fragments without spin. Its barriers differed from our DFT code's by a mean 0.004 eV (0.6% of their mean size), and by at most 0.03."], "outcome": "The top is a saddle that was converged on DFT's forces, with a negative curvature along its mode. DFT relaxations from its two sides gave the structures before and after it. Those could stop at 0.05 eV/Å, so either may be a shelf and no true minimum. It's the highest point of a path of several stages, not all of which DFT followed. The reactants are still whole on both sides of this saddle, so it only changes how they're bound. ", "top_above_the_reactants_eV": {"rev-vdW-DF2": 0.19, "r²SCAN+rVV10": 0.25, "optB88-vdW": 0.21, "RPBE": 0.25, "range": "0.06 eV, 27% of their mean size (0.06 eV without RPBE)"}, "top_above_the_free_molecule_eV": {"rev-vdW-DF2": -0.83, "r²SCAN+rVV10": -0.9, "optB88-vdW": -0.87, "RPBE": 0.37, "range": "1.27 eV, 171% of their mean size (0.07 eV without RPBE)", "signs": "differ, but only by RPBE's"}, "reaction_energy_eV": {"rev-vdW-DF2": -1.41, "r²SCAN+rVV10": -1.42, "optB88-vdW": -1.37, "RPBE": -1.32, "range": "0.10 eV, 7% of their mean size (0.05 eV without RPBE)", "signs": "agree"}, "rates": {"about": "By transition-state theory, at kT/h over the highest in free energy of the top and the two sides, with no tunnelling, diffusion or count of equivalent paths. Where two fragments meet, a constant is per site, and is to be multiplied by both coverages. The adsorbate's atoms vibrate harmonically on a rigid slab, with imaginary modes and those under 50 cm⁻¹ raised to that, which understates the entropy of what is loosely bound.", "°C": [200, 300, 400], "forward": {"rev-vdW-DF2_zero_point_change_to_the_top_eV": -0.01, "rev-vdW-DF2_prefactor_over_the_top_at_300_°C_per_s": "2.0e+12", "log10_rate_constant_per_s": {"rev-vdW-DF2": [10.4, 10.7, 11.0], "r²SCAN+rVV10": [9.8, 10.2, 10.6], "optB88-vdW": [10.2, 10.6, 10.8], "RPBE": [9.7, 10.2, 10.5], "range": [0.7, 0.5, 0.5], "range_without_RPBE": [0.6, 0.5, 0.4]}}, "backward": {"rev-vdW-DF2_zero_point_change_to_the_top_eV": 0.0, "rev-vdW-DF2_prefactor_over_the_top_at_300_°C_per_s": "2.4e+12", "log10_rate_constant_per_s": {"rev-vdW-DF2": [-4.7, -1.7, 0.4], "r²SCAN+rVV10": [-5.5, -2.4, -0.2], "optB88-vdW": [-4.6, -1.6, 0.5], "RPBE": [-4.4, -1.5, 0.6], "range": [1.1, 0.9, 0.8], "range_without_RPBE": [0.9, 0.8, 0.7]}}, "from_the_gas": {"about": "Of an ideal gas that is trapped at every collision, and then either leaves or takes this step, on 15 sites a nm².", "collisions_per_site_and_s_at_10_Pa": [5000.0, 4500.0, 4200.0], "log10_chance_per_collision": {"rev-vdW-DF2": [0.0, 0.0, 0.0], "r²SCAN+rVV10": [0.0, 0.0, 0.0], "optB88-vdW": [0.0, 0.0, 0.0], "RPBE": [-9.0, -8.1, -7.5], "range": [9.0, 8.1, 7.5], "range_without_RPBE": [0.0, 0.0, 0.0]}}}, "in_rev-vdW-DF2": {"apart": {"SiCl3I*": "Cl to 1 Co; I to 1 Co", "Cl*": "Cl to 1 Co and 1 Si", "SiCl2I*": "Si to 1 Co; I to 1 Co"}, "along_the_path": {"before": {"eV_against_the_top_on_the_structures_mesh": -0.15, "parting_Si2–Cl3_Å": 2.1, "bonded": "Cl to 1 Co; I to 1 Co"}, "top": {"eV_against_the_top_on_the_structures_mesh": 0.0, "parting_Si2–Cl3_Å": 2.13, "bonded": "Cl to 1 Co; I to 1 Co"}, "after": {"eV_against_the_top_on_the_structures_mesh": -0.79, "parting_Si2–Cl3_Å": 2.36, "bonded": "Si to 1 Co; Cl to 1 Co; I to 1 Co"}}, "at_the_top": {"bonds_to_the_slab_Å": {"Cl3–Co(s)": [2.38], "I5–Co(s)": [2.52]}, "own_bonds_Å": {"Cl1–Si2": 2.07, "Si2–Cl3": 2.13, "Si2–Cl4": 2.07, "Si2–I5": 2.62}, "bader_charge_e": -0.15, "bader_charges_e": {"Cl1": -0.71, "Si2": 2.14, "Cl3": -0.68, "Cl4": -0.72, "I5": -0.18}, "work_function_eV": {"clean": 4.79, "with_it": 4.77}, "d_band_centre_of_the_bonded_atoms_when_clean_eV": -1.05, "largest_move_of_a_slab_atom_Å": 0.16, "wavenumbers_cm-1": "83i 31 38 45 62 84 99 122 134 145 194 243 417 479 527", "structure_Å": "Cl1 0.00 0.00 4.98; Si2 0.50 -0.52 3.04; Cl3 1.36 1.31 2.38; Cl4 2.03 -1.90 3.20; I5 -1.75 -1.76 2.49; Co(s) 0.98 0.79 0.08; Co(s) -2.09 -2.29 0.05"}}, "notes": ["SiCl3I* is taken as it lands from the gas, with no full bond from its Si to the slab. A form with one may be much lower, and may be the one in which it lands on another face.", "In RPBE the reactant lies above the free molecule at this structure, so that method's rates here mean little."], "run_times": ["a search for a fragment's poses with the learned potential PET-MAD (101 atoms): 795 s on 16 vCPUs (Intel Xeon).", "a search for a step's saddles with the learned potential PET-MAD, 2 runs (101 atoms): 1,418 to 2,112 s each on 16 vCPUs (AMD EPYC, Intel Xeon).", "rev-vdW-DF2 search for a saddle and its ends in our DFT code, with the learned potential PET-MAD choosing the steps, 4 runs (101 atoms): 174 to 1,672 s each on 16 vCPUs (AMD EPYC, Intel Xeon).", "rev-vdW-DF2 relaxation of a slab in our DFT code (96 atoms): 26 s on 16 vCPUs (AMD EPYC).", "rev-vdW-DF2 single point on a slab in our DFT code, with a search for lower electronic states, 3 runs (96 to 101 atoms): 18 to 575 s each on 16 vCPUs (AMD EPYC).", "r²SCAN+rVV10 single point on a slab in our DFT code, with a search for lower electronic states, 2 runs (96 to 101 atoms): 173 to 571 s each on 16 vCPUs (AMD EPYC, Intel Xeon).", "optB88-vdW single point on a slab in our DFT code, with a search for lower electronic states, 2 runs (96 to 101 atoms): 42 to 112 s each on 16 vCPUs (AMD EPYC, Intel Xeon).", "RPBE single point on a slab in our DFT code, with a search for lower electronic states, 2 runs (96 to 101 atoms): 36 to 58 s each on 16 vCPUs (AMD EPYC).", "searches for saddles and their ends with a learned potential, and not DFT (101 atoms): 7 s on one shared H100.", "rev-vdW-DF2 force constants of an adsorbate by finite differences in our DFT code (101 atoms): 530 s on 16 vCPUs (AMD EPYC)."]}